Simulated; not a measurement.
{"formula": "Pr(HPO3)(H2PO2)·2H2O", "space_group": "P2_12_12_1", "property": "relaxed structure and formation energy", "method": {"name": "r²SCAN+rVV10", "program": "our DFT code", "known_error": "On layered crystals in our tests, it missed measured formation enthalpies by 0.08 eV per atom and volumes by 1.9% on average. Its competing phases and elements may have used any of our builds. Put on one zero, their energies agreed within 0.13 meV per atom in nine of ten, but about one magnetic run in fifty ended in another state."}, "notes": ["The hull is built from a list of measured and predicted phases of these elements, in the same method. Most of those were relaxed by a learned potential and then loosely by DFT, which in a few left the potential's cell as it was.", "The formation energy leaves out zero-point energy, which matters with so much hydrogen.", "A label such as H1 counts that element's sites, in the structure's order.", "Our list of phases has no other structure of this formula, so none was compared.", "Pr is calculated as trivalent, with its 4f electrons held in the core, so their moment and levels are left out. Its PAW file is pslibrary's, regenerated with an added f projector that was set by agreement with VASP.", "Holding 4f in the core leaves false steps in formation energy from one lanthanide to the next. In our tests against measurement, and relative to La₂O₃, the sesquioxides in plain r²SCAN are bound too weakly by 0.4 eV for each Pr, 0.25 for Nd and 0.1 for Sm, and too strongly by up to 0.1 for Tb to Er and 0.2 for Tm. Gd's and Lu's, with 4f in the valence, are 0.15 and 0.2 too weak on that scale. The steps are smaller in alloys. The energy above the hull mostly cancels these steps. A frozen 4f shell overstates the lanthanides' contraction. In our r²SCAN tests against measured cells, insulators' volumes were typically 2% too large with Pr or Nd and 1 to 2% too small with Dy to Tm, against 0.5% too large with Y, La or Lu. Pr's filled 4f level can really lie above the anions' bands, and narrow the gap greatly. Pr₂O₃'s measured optical gap is 3.9 eV (quoted by Boust et al., arXiv:2110.00400), while in our test HSE06 gave 5.3 with Pr's 4f shell frozen.", "The gap in r²SCAN+rVV10 is usually too narrow, unless a real 4f level lies inside it."], "structure": {"cell": {"a": 6.6, "b": 7.153, "c": 16}, "sites": [["Pr", "4a", 0.1518, 0.16, 0.2285], ["H", "4a", -0.0198, 0.3476, 0.481], ["H", "4a", 0.0528, 0.7611, 0.5847], ["H", "4a", 0.142, 0.3018, 0.6163], ["H", "4a", 0.1994, 0.5576, 0.9876], ["H", "4a", 0.2103, 0.0059, 0.9113], ["H", "4a", 0.2365, 0.8485, 0.5351], ["H", "4a", 0.2354, 0.7801, 0.4042], ["P", "4a", 0.1452, 0.3997, 0.43], ["P", "4a", 0.1952, 0.3414, 0.6995], ["O", "4a", -0.0046, 0.8737, 0.7514], ["O", "4a", 0.0914, 0.5775, 0.3837], ["O", "4a", 0.1586, 0.4914, 0.1985], ["O", "4a", 0.1765, 0.8246, 0.2304], ["O", "4a", 0.1746, 0.13, 0.9321], ["O", "4a", 0.1727, 0.8406, 0.5904], ["O", "4a", 0.2069, 0.2316, 0.3785]], "relaxed_in": "r²SCAN+rVV10", "before_relaxation": {"source": "a measured one from the Crystallography Open Database", "space_group": "P2_12_12_1", "cell": {"a": 6.656, "b": 7.154, "c": 16.551}, "sites": [["Pr", "4a", 0.1477, 0.1623, 0.2253], ["H", "4a", 0.0349, 0.3448, 0.4786], ["H", "4a", 0.0735, 0.76, 0.5856], ["H", "4a", 0.1415, 0.3063, 0.6367], ["H", "4a", 0.1774, 0.5715, 0.9578], ["H", "4a", 0.224, 0.0241, 0.9138], ["H", "4a", 0.224, 0.837, 0.5448], ["H", "4a", 0.246, 0.782, 0.4178], ["P", "4a", 0.1572, 0.3913, 0.4236], ["P", "4a", 0.1887, 0.3356, 0.7097], ["O", "4a", 0.0001, 0.8589, 0.743], ["O", "4a", 0.0806, 0.5691, 0.386], ["O", "4a", 0.1696, 0.4944, 0.2124], ["O", "4a", 0.1817, 0.8306, 0.239], ["O", "4a", 0.183, 0.128, 0.9341], ["O", "4a", 0.186, 0.8142, 0.5919], ["O", "4a", 0.1894, 0.2262, 0.3715]]}}, "values": {"formation_energy_eV_per_atom": -1.707, "energy_above_hull_meV_per_atom": 43, "band_gap_eV": 5.96, "gap_is_direct": false, "least_direct_gap_eV": 6.16, "density_g_per_cm3": 2.83, "volume_Å3_per_atom": 11.11, "magnetic_order_without_4f_moments": "none", "dimensions_of_bonding": 2, "is_polar": false, "nearest_neighbours_Å": {"H–O": 0.98, "H–P": 1.41, "P–O": 1.5, "Pr–O": 2.37}, "neighbours": {"Pr": "8 O at 2.37 to 2.65 Å", "H1, H3 and H4": "1 P at 1.41 Å", "H2, H5, H6 and H7": "1 O at 0.98 Å, facing 1 O at 1.76 to 1.86 Å (O–H···O 161 to 176°)", "P1": "2 H at 1.41 Å and 2 O at 1.51 Å (O–P–O 118°)", "P2": "1 H at 1.41 Å and 3 O (1 at 1.50 and 2 at 1.54 Å)", "O1, O2 and O7": "1 P at 1.50 to 1.51 Å and 1 Pr at 2.37 to 2.48 Å", "O3 and O4": "1 P at 1.54 Å and 2 Pr at 2.40 to 2.65 Å", "O5": "2 H at 0.98 Å (107° apart)", "O6": "2 H at 0.98 Å (107° apart) and 1 Pr at 2.49 Å"}, "lowest_mixture_of_other_formulas": [{"formula": "(H3PO4)2·H2O", "space_group": "P2_1/c", "share_of_atoms": 0.372, "formation_energy_eV_per_atom": -1.559, "structure_is_from": "the Materials Project"}, {"formula": "PrPO4", "space_group": "P2_1/c", "share_of_atoms": 0.353, "formation_energy_eV_per_atom": -3.303, "structure_is_from": "the Materials Project"}, {"formula": "H2", "space_group": "I4/mmm", "share_of_atoms": 0.196, "formation_energy_eV_per_atom": -0.004, "structure_is_from": "the Materials Project"}, {"formula": "PH3", "space_group": "Pnma", "share_of_atoms": 0.078, "formation_energy_eV_per_atom": -0.027, "structure_is_from": "our own calculations"}], "energy_above_that_mixture_meV_per_atom": 43}, "measured": ["Measured at an unlisted temperature: a = 6.656 Å, b = 7.154 Å and c = 16.551 Å (Journal of the Chemical Society. Dalton Transactions, Inorganic Chemistry, page 2189, 1999; COD 4031176). The relaxed volume is 4.2% smaller. In the measured cell, the relaxed fractional coordinates put every atom but H within 0.25 Å of its measured place, and every H within 0.53 Å. A measured place of H is often rough, above all where it was found with X-rays, which hardly see H and put it too near the atom that it is bonded to.", "Measured: volume 11.59 Å³/atom (diffraction)."], "notes_on_the_results": {"notes": ["DFT reaches this structure both by itself and after a learned potential has taken the relaxation's first steps. No distortion of lower symmetry was looked for, except any that an order of spins or orbitals brings, so the crystal may be unstable against one.", "Through its 8 O, Pr shares edges with 2 Pr and 1 P, and corners with 5 P. Through its 2 O, P1 shares corners with 2 Pr. Through its 3 O, P2 shares an edge with 1 Pr, and corners with 3 Pr.", "The strongest bonds, judged by their lengths, form layers and separate H₂O groups, and the shortest contact between those is H–O at 1.76 Å. Between atoms other than H it is O–O at 2.71 Å.", "The formation energy is relative to double hcp Pr, H₂ molecules, black P (measured enthalpies usually start from red P or else from white P, which lies higher) and O₂ molecules.", "No moments survive from a start with parallel spins.", "The band gap is indirect, from the zone-boundary point k = (0.5, 0, 0) to the zone-boundary point k = (0, 0.5, 0). The least direct gap lies at the zone-boundary point k = (0, 0.5, 0). Here k is in the reciprocal axes of the conventional cell."]}, "run_times": {"relaxation_and_ground_state": ["The learned potential PET-OMat, first guess at the structure, which DFT may not use (68 atoms): 26 s on 4 vCPUs (AMD EPYC).", "Our DFT code, r²SCAN+rVV10 single point, 2 runs (68 atoms, 18 k-points, spin-polarised): 29 to 30 s each on 16 vCPUs (AMD EPYC).", "Our DFT code, r²SCAN+rVV10 relaxation, 4 runs (68 atoms): from 15 s (8 k-points, 3 steps) to 70 s (18 k-points, 12 steps) on 16 vCPUs (AMD EPYC), summing to 2.5 min.", "Our DFT code, r²SCAN+rVV10 single point with band energies, 2 runs (68 atoms, 18 k-points): 27 s (bands at 15 k-points) and 40 s (bands at 37 k-points) on 16 vCPUs (AMD EPYC).", "Together these used 75 vCPU-minutes."]}}